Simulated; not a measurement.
{"material": "amorphous B₅₆Si₂₂H₁₄O₈ at 1.694 g/cm³", "nominal_atomic_percent": {"B": 56.0, "H": 14.0, "O": 8.0, "Si": 22.0}, "how_its_cells_were_made": "Learned potentials (NEPs) cooled 6 melts of about 112 atoms (starting temperature 2200 to 2500 K) at 4.7 to 22 K/ps, at the stated density. Of several coolings of each, the amorphous one of lowest energy was annealed by the learned potential PET-MAD. The amorphous ones were 6 from NEP89. VASP, in r²SCAN+rVV10 without spin, then relaxed each glass's atoms at 0 K. Springs hindered gas molecules from forming while it was hot, and O from bonding to C or H. The density is an input. So fast a quench leaves far more dangling bonds than a real film has, and the composition may really crystallise or unmix.", "cell": "Number 2 of 6. One cell's values scatter about the glass's.", "atoms_in_the_cell": {"B": 64, "H": 16, "O": 9, "Si": 25}, "structure": {"method": "A learned potential's quench, last relaxed in r²SCAN+rVV10 by our DFT code.", "cubic_cell_side_angstrom": 11.506, "positions_angstrom": {"B": [[7.29, 6.39, 5.44], [10.52, 0.09, 4.46], [8.08, 4.91, 6.23], [9.32, 8.67, 6.0], [7.54, 4.95, 4.41], [11.31, 0.79, 2.32], [1.91, 7.57, 9.98], [10.75, 5.81, 10.21], [5.84, 10.08, 10.07], [11.43, 4.35, 10.85], [5.13, 1.01, 8.47], [5.11, 10.63, 8.42], [8.98, 5.22, 3.45], [10.78, 5.39, 0.54], [4.78, 11.46, 9.78], [10.35, 5.3, 4.62], [9.93, 7.53, 7.15], [7.75, 6.56, 3.67], [1.13, 8.26, 11.36], [2.17, 5.72, 0.77], [4.54, 7.77, 2.73], [9.4, 10.01, 9.32], [1.04, 5.98, 9.59], [10.98, 8.05, 5.85], [7.66, 10.61, 9.76], [9.79, 0.17, 8.73], [9.53, 0.79, 10.52], [8.29, 10.89, 8.19], [5.46, 0.04, 11.23], [6.81, 6.8, 2.22], [7.21, 5.71, 0.93], [8.14, 7.87, 4.86], [8.25, 7.33, 6.63], [0.09, 7.38, 10.17], [6.68, 9.99, 8.47], [1.45, 7.35, 1.3], [7.29, 7.55, 0.68], [9.4, 5.93, 7.36], [7.59, 5.41, 9.65], [9.86, 4.66, 6.29], [0.54, 5.97, 1.61], [2.69, 7.4, 0.07], [10.97, 6.97, 4.54], [9.31, 5.9, 9.14], [9.41, 6.8, 3.93], [6.59, 1.28, 0.13], [8.04, 7.05, 9.5], [1.66, 4.63, 10.73], [0.79, 4.44, 0.78], [5.42, 1.47, 10.19], [5.87, 8.29, 1.64], [4.03, 8.29, 1.1], [10.86, 6.24, 6.25], [6.8, 6.56, 10.76], [11.22, 7.28, 0.56], [0.98, 10.61, 3.49], [2.6, 6.01, 10.51], [8.97, 10.53, 10.99], [6.84, 4.84, 11.01], [9.96, 8.34, 4.41], [10.48, 10.97, 10.17], [7.88, 0.52, 10.87], [9.03, 4.1, 4.84], [8.19, 0.86, 9.24]], "H": [[0.11, 10.77, 10.42], [4.23, 1.59, 7.93], [1.05, 9.43, 0.01], [9.15, 2.95, 4.59], [10.04, 9.18, 3.59], [2.37, 8.25, 9.11], [0.98, 3.49, 1.46], [4.22, 10.12, 7.8], [3.71, 9.47, 1.09], [0.43, 8.68, 6.16], [0.44, 5.87, 6.58], [10.91, 3.25, 10.51], [3.06, 5.27, 1.44], [10.49, 0.62, 7.88], [1.07, 5.64, 8.45], [10.4, 3.75, 6.83]], "O": [[10.38, 0.87, 3.33], [0.85, 11.42, 2.38], [11.21, 1.58, 1.22], [8.35, 9.86, 2.13], [1.91, 9.62, 3.48], [10.2, 8.1, 1.09], [9.54, 0.1, 5.39], [0.17, 10.83, 4.58], [9.06, 3.17, 1.01]], "Si": [[5.73, 2.53, 1.69], [8.84, 8.99, 0.8], [4.82, 8.55, 4.6], [6.91, 9.56, 4.83], [4.74, 7.15, 7.93], [5.5, 8.23, 11.05], [8.61, 10.51, 6.24], [6.85, 2.01, 8.47], [2.39, 8.17, 2.86], [10.01, 8.1, 9.06], [6.97, 8.05, 8.05], [5.42, 0.26, 1.69], [3.31, 7.89, 6.19], [9.07, 4.8, 1.42], [3.49, 4.29, 9.92], [2.35, 6.46, 4.53], [4.73, 4.86, 7.91], [6.96, 4.28, 7.88], [6.22, 4.6, 2.88], [5.45, 3.35, 11.07], [4.4, 5.87, 3.6], [6.75, 9.92, 2.54], [0.51, 5.56, 3.57], [5.3, 6.29, 5.7], [10.09, 2.2, 0.25]]}}, "density": {"method": "It's an input.", "g_per_cm3": 1.69}, "pressure": {"method": "The static pressure at that density, in r²SCAN+rVV10 by our DFT code.", "known_error": "It was within 1.5 GPa of VASP's in 19 films. It depends on the quench, and isn't a prediction of a deposited film's stress.", "gpa": -1.9}, "thermal_conductivity": {"method": "Calculated by the harmonic theory of Allen and Feldman, in r²SCAN+rVV10 without spin, by our plane-wave PAW DFT code. That relaxed the cell's atoms again at its volume, to 0.003 eV/Å, and found its force constants by perturbation theory, at 500 eV and the k-point (¼, ¼, ¼). They were interpolated to 4×4×4 wavevectors. The long-ranged forces of the Born charges are left out in this cell, where the filled and empty levels at that k-point, which may be a defect's, lie within 0.5 eV, and the levels there are smeared by 0.05 eV. A mode's diffusivity sums its couplings to the others by the heat flux, and we gave that sum's delta function a Gaussian's standard deviation of 1.7 meV, which is four spacings of the lower half of the modes. The modes have Bose–Einstein statistics, and the structure is frozen at every temperature. Anharmonicity, the long free paths of sound waves, any electrons' heat and a film's interfaces are left out.", "known_error": "It failed its check, and can read far too low. For 17 films of silicon nitride, silicon and carbon at room temperature, it gave a median 0.7 of the measured value, and 0.4 to 1.0 for eight in ten. It told them apart no better than one constant does. Hydrogenated silicon came out at a third of the measured value, and a bulk diamond-like carbon at under a tenth. Three carbon films read 0.8 to 1.5 at room temperature, and 0.4 to 0.9 at 100 K.", "at_300_k_w_per_m_k": 0.461, "along_x_y_and_z_at_300_k_w_per_m_k": [0.415, 0.437, 0.531], "by_temperature_w_per_m_k": {"100 K": 0.241, "150 K": 0.332, "200 K": 0.393, "250 K": 0.433, "300 K": 0.461, "400 K": 0.495, "500 K": 0.515, "600 K": 0.526}}, "notes_on_the_results": {"remarks": ["The cells that count have small voids, as 3% of their volume lies over 2.5 Å from any atom."]}, "run_times": ["r²SCAN+rVV10 relaxation, perturbation theory and Allen–Feldman sums in our DFT code (114 atoms): 581 s on 16 vCPUs (AMD EPYC)."]}